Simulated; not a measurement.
{"formula": "C6H17AsN2O5", "space_group": "P-1", "property": "spin–orbit splittings at the band edges", "method": {"name": "r²SCAN with spin–orbit coupling", "program": "dft", "known_error": "In our tests on 11 semiconductors with no atom heavier than tellurium, r²SCAN's split-off energies were typically 5% under the measured ones (in Carrier and Wei, arXiv:cond-mat/0403409), while its gaps are usually too narrow, and its spin splittings have had only one test against measurement (Sakano et al., arXiv:1205.3005)."}, "notes": ["The bands, and so the gap, were made self-consistent with spin–orbit coupling, with no atom moved.", "The crystal has an inversion, which with time reversal keeps every level twofold, so no band's spins are split.", "Coordinates of k are in the reciprocal axes of the conventional cell.", "The remaining notes are on the crystal's structure and ground state.", "In a crystal of molecules, the gap in r²SCAN+rVV10 was typically 35 to 45% narrower than by G₀W₀ in our tests."], "structure": {"cell": {"a": 6.801, "b": 8.844, "c": 9.202, "alpha": 91.27, "beta": 103.34, "gamma": 111.56}, "sites": [["C", "2i", 0.0234, 0.1035, 0.1607], ["C", "2i", 0.0265, 0.6415, 0.8498], ["C", "2i", 0.0653, 0.3928, 0.3224], ["C", "2i", 0.0842, 0.1229, 0.3339], ["C", "2i", 0.2573, 0.8436, 0.6634], ["C", "2i", 0.3235, 0.8897, 0.8353], ["H", "2i", 0.0061, 0.4757, 0.3711], ["H", "2i", 0.0159, 0.0061, 0.3769], ["H", "2i", 0.0371, 0.2584, 0.5054], ["H", "2i", 0.0543, 0.0258, 0.8827], ["H", "2i", 0.105, 0.4102, 0.0946], ["H", "2i", 0.1488, 0.5885, 0.8872], ["H", "2i", 0.1164, 0.7846, 0.2407], ["H", "2i", 0.1677, 0.1598, 0.1184], ["H", "2i", 0.2099, 0.8344, 0.0971], ["H", "2i", 0.2435, 0.4415, 0.356], ["H", "2i", 0.2599, 0.1778, 0.3842], ["H", "2i", 0.3101, 0.9504, 0.6035], ["H", "2i", 0.3184, 0.7536, 0.6303], ["H", "2i", 0.3866, 0.0219, 0.8636], ["H", "2i", 0.4484, 0.845, 0.8893], ["H", "2i", 0.4178, 0.7646, 0.2787], ["H", "2i", 0.4664, 0.3874, 0.1027], ["As", "2i", 0.3505, 0.3528, 0.7768], ["O", "2i", 0.0919, 0.3019, 0.6785], ["O", "2i", 0.2523, 0.8386, 0.2089], ["O", "2i", 0.3844, 0.29, 0.9455], ["O", "2i", 0.4661, 0.2742, 0.6616], ["O", "2i", 0.4825, 0.5632, 0.7877], ["N", "2i", 0.0132, 0.7662, 0.6144], ["N", "2i", 0.1323, 0.8188, 0.8974]], "relaxed_in": "r²SCAN+rVV10", "starting_structure": "a measured one from the Crystallography Open Database"}, "values": {"r²SCAN_gap_without_the_coupling_eV": 4.52, "r²SCAN_gap_with_the_coupling_eV": 4.52, "valence_top_at": "near k = (0.42, 0.08, −0.08)", "conduction_bottom_at": "Γ", "valence_spin_splitting_meV": 0, "valence_spin_splitting_coefficient_α_eV_Å": 0, "conduction_spin_splitting_meV": 0, "conduction_spin_splitting_coefficient_α_eV_Å": 0}, "ground_state": {"method": "r²SCAN+rVV10", "program": "dft", "energy_above_hull_meV_per_atom": 143, "magnetic_order": "none"}, "notes_on_the_results": {"notes": ["Without the coupling, neither edge is a threefold level that lies clear of the other bands, so no split-off energy is given."]}, "run_times": {"this_property": ["r²SCAN single point, 2 runs (62 atoms): 10 s (24 k-points) and 21 s (90 k-points) on 16 vCPUs (Intel Xeon).", "r²SCAN single point with band energies, 2 runs (62 atoms, 24 k-points): 17 s (bands at 15 k-points) and 60 s (bands at 93 k-points) on 16 vCPUs (Intel Xeon).", "r²SCAN+SOC single point with band energies (62 atoms, 24 k-points, with a search for the band edges over many further k-points): 27 s on 16 vCPUs (AMD EPYC).", "Together these used 36 vCPU-minutes."]}}